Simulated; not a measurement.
{"formula": "La2MnCrO6", "space_group": "P-1", "property": "band gap", "method": {"name": "HSE06, without phonons or spin–orbit coupling", "program": "dft", "known_error": "In our tests on 44 magnetic insulators of 3d metals, HSE06 missed the measured gap, mostly an edge of absorption, by 0.7 eV on average, and was usually too wide."}, "notes": ["Whether the gap is direct is judged in the zone of the magnetic cell, which is twice as large as the crystal's primitive cell and folds its bands.", "Excitations within a partly filled d shell can absorb light far below this gap.", "The remaining notes are on the crystal's structure and ground state.", "r²SCAN+U can choose the wrong magnetic order, or give one to a crystal that really has none."], "structure": {"cell": {"a": 5.601, "b": 5.612, "c": 7.663, "alpha": 89.51, "beta": 89.57, "gamma": 86.42}, "sites": [["La", "2i", 0.0038, 0.5322, 0.2506], ["La", "2i", 0.4914, 0.0295, 0.2496], ["Mn", "1a", 0, 0, 0], ["Mn", "1h", 0.5, 0.5, 0.5], ["Cr", "1b", 0, 0, 0.5], ["Cr", "1e", 0.5, 0.5, 0], ["O", "2i", 0.0746, 0.013, 0.7537], ["O", "2i", 0.2085, 0.2673, 0.4604], ["O", "2i", 0.2306, 0.2941, 0.0388], ["O", "2i", 0.2792, 0.7878, 0.0393], ["O", "2i", 0.2836, 0.7759, 0.4593], ["O", "2i", 0.4269, 0.5158, 0.7461]], "relaxed_in": "r²SCAN+U (U = 1.7 eV on Mn and 1 eV on Cr)", "starting_structure": "a calculated one from the Materials Project"}, "values": {"band_gap_eV": 2.57, "gap_type": "indirect", "least_direct_gap_eV": 2.73, "sizes_of_the_largest_moments_within_atomic_spheres_μB": {"Mn": 3.28, "Cr": 2.43}}, "ground_state": {"method": "r²SCAN+U", "program": "dft", "energy_above_hull_meV_per_atom": 20, "band_gap_eV": 1.07, "magnetic_order": "antiferromagnetic"}, "run_times": {"this_property": ["HSE06 single point (40 atoms, 16 k-points, spin-polarised): 55 s on 32 vCPUs (AMD EPYC)."]}}